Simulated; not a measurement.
{"formula": "C12H8Cl3NO2S", "space_group": "P-1", "property": "Bader charges", "method": {"name": "r²SCAN+rVV10, with Bader's analysis of the density", "program": "our DFT code", "known_error": "In our tests on over 100 crystals, our DFT code's and VASP's mean charges of an element differed by 0.01 e in the median, and by about 0.3 e at most, in perchlorates, where our DFT code's match a calculation with all the electrons."}, "notes": ["Sites are numbered by element in the order of the structure's list, and are given only where an element's atoms differ by 0.05 e or more.", "A Bader charge is not an oxidation state: in a salt it's usually smaller, and in an alloy it also counts how the atoms share the space.", "Our own script averages the atoms' charges, and gives any maximum of the density on a bond between two like atoms of a non-metal or metalloid to those atoms.", "The remaining notes are on the crystal's structure and ground state.", "In a crystal of molecules, the gap in r²SCAN+rVV10 was typically 35 to 45% narrower than by G₀W₀ in our tests."], "values": {"mean_charges_e": {"C": 0.04, "H": 0.15, "O": -1.38, "N": -1.47, "S": 3.22, "Cl": -0.22}, "charges_of_unlike_sites_e": {"C1": 0.04, "C2": 0.08, "C3": 0.02, "C4": -0.03, "C5": 0.06, "C6": 0.07, "C7": 0.37, "C8": 0.03, "C9": 0.0, "C10": 0.0, "C11": 0.01, "C12": -0.16, "H1": 0.1, "H2": 0.09, "H3": 0.12, "H4": 0.09, "H5": 0.12, "H6": 0.5, "H7": 0.08, "H8": 0.11}, "mean_basin_volumes_Å3": {"C": 10.6, "H": 5.7, "O": 17.9, "N": 13.5, "S": 5.5, "Cl": 30.2}}, "structure": {"cell": {"a": 6.258, "b": 10.228, "c": 11.288, "alpha": 68.95, "beta": 78.7, "gamma": 77.91}, "sites": [["C", "2i", 0.0128, 0.2929, 0.0126], ["C", "2i", 0.0379, 0.7624, 0.1706], ["C", "2i", 0.0434, 0.9616, 0.6485], ["C", "2i", 0.064, 0.2995, 0.3263], ["C", "2i", 0.0917, 0.7736, 0.0425], ["C", "2i", 0.1237, 0.3177, 0.7552], ["C", "2i", 0.1528, 0.7268, 0.6341], ["C", "2i", 0.1725, 0.0655, 0.3144], ["C", "2i", 0.1765, 0.3711, 0.9377], ["C", "2i", 0.2061, 0.8565, 0.6231], ["C", "2i", 0.2281, 0.1955, 0.2995], ["C", "2i", 0.2337, 0.3847, 0.8084], ["H", "2i", 0.0346, 0.7156, 0.8879], ["H", "2i", 0.0834, 0.064, 0.6365], ["H", "2i", 0.1246, 0.8119, 0.2128], ["H", "2i", 0.1063, 0.4011, 0.3152], ["H", "2i", 0.2614, 0.4231, 0.9788], ["H", "2i", 0.3236, 0.5998, 0.5229], ["H", "2i", 0.3749, 0.8758, 0.591], ["H", "2i", 0.3952, 0.2172, 0.2657], ["O", "2i", 0.3948, 0.588, 0.3479], ["O", "2i", 0.4963, 0.5498, 0.8024], ["N", "2i", 0.324, 0.6226, 0.6038], ["S", "2i", 0.4371, 0.4919, 0.7169], ["Cl", "2i", 0.1774, 0.3355, 0.5945], ["Cl", "2i", 0.2949, 0.8725, 0.951], ["Cl", "2i", 0.379, 0.9312, 0.2906]], "relaxed_in": "r²SCAN+rVV10", "starting_structure": "a measured one from the Crystallography Open Database"}, "ground_state": {"method": "r²SCAN+rVV10", "program": "our DFT code", "energy_above_hull_meV_per_atom": 303, "magnetic_order": "none"}, "notes_on_the_results": {"notes": ["The basins leave out 2% of the cell, where the density is under 0.001 electrons per bohr³.", "The remaining notes are on the crystal's structure and ground state.", "Its volume ends 8% smaller than in the measured structure from which it began. The calculation leaves out thermal and zero-point expansion."]}, "run_times": {"this_property": ["Our DFT code, r²SCAN+rVV10 single point with Bader charges (54 atoms, 72 k-points): 56 s on 16 vCPUs (AMD EPYC)."]}}